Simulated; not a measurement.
{"what": "Modifying a surface, as before an etch: added HCl, on β-Si₃N₄(0001) with 6.0 OH and 6.0 NH per nm²", "coverage": "4 HCl molecules in the cell, which is 2.7 per nm², or 4/3 for each (1×1) cell of the unreconstructed face", "series": "The coverage changes, through 1, 2, 4, 6 and 8 in the cell.", "method": "Plane-wave PAW DFT in our DFT code, with a smooth cutoff centred on 570 eV, a Γ-centred 2×2 mesh, a dipole correction, and Gaussian smearing of 0.02 eV, extrapolated to zero. Slabs and gases were relaxed in r²SCAN+rVV10. RPBE, rev-vdW-DF2 and HSE06 are single points on the r²SCAN+rVV10 structures and lattice, and of those only rev-vdW-DF2 has dispersion. The cell keeps the untreated lattice, so a modified layer can be strained. Energies have no zero-point, thermal or spin–orbit terms, and none is a barrier. Each slab's energy had a search for lower electronic states, spin-polarised ones included (a lighter one in HSE06). Each gas is the lowest of a few shapes, in each functional's own lowest spin, which needn't be the measured ground state.", "starting_surface": "H₃₆N₆₀O₉Si₄₅, over 149.9 Å². The slab was cut from the bulk crystal, with five atomic planes. Its lowest layers are held at the bulk's places, and their cut bonds are capped with H. Its top was annealed with the learned potential PET-MAD-S 1.6, and r²SCAN+rVV10 then chose among several forms. The crystal's own narrow channels run straight through the slab, to its held back. Its lowest empty level lies at its back.", "search": "Basin hopping with short anneals, on the learned potentials PET-MAD-XS and PET-MAD-S (1.6), which have no spin, tried 6,148 structures, with the added atoms on the surface, in its bonds and beneath it. The lowest structures at a neighbouring coverage (after a further search) and with other added elements were also tried here, first on a learned potential. The structure shown was missed by this coverage's own search, and found by a further search from a neighbouring coverage's lowest. The surface's own atoms could move, but none was added or lost. A structure didn't count if a molecule had come off (but for a hydride that hydrogen bonds hold), if two like added atoms had bonded, if one lay among the held atoms, or if it stood over 6 Å above the starting top. DFT calculated 20 of them and relaxed 18, with PET-MAD-S choosing the optimiser's steps. The lowest in this cell needn't be the real surface's form, nor one that it can reach.", "known_errors": "This surface's values haven't been checked against measurements. On elemental metals, r²SCAN+rVV10 overbound 14 measured adatoms by a mean 12% of their bonds (0.41 eV), and RPBE erred by 5%. Against nine measured enthalpies of reactions among main-group gases, the bare electronic energies were off by a mean 2% (0.16 eV) in r²SCAN+rVV10, 8% in RPBE, 5% in rev-vdW-DF2 and 2% in HSE06. Against four of tungsten's fluorides, which also lack spin–orbit coupling, r²SCAN+rVV10 overbound by a mean 7% (0.9 eV). Removal energies haven't been checked against measurements, and aren't etch rates. They can jump by several eV between coverages, with how well the hole heals. Of about 1,600 whose remaining atoms another calculation also reached, a fifth were over 10% lower with the rest in its lowest known form. RPBE's removal energies can be far below the others'. In one test each on Si, TiN and HfO₂, relaxing the slabs in RPBE at its own volume raised them by 1, 5 and 19% (up to 0.65 eV), which closed under a fifth of that difference. A second search, twice as hard and from another seed, ended over 0.05 eV a cell above or below the first in 3 of 78 plain overlayers, and in 33 of 76 rebuilt layers. Those 33 differed by a median 3% of the mean reaction energy (0.04 eV), and four by over 10%. On the same structures and one k-point, VASP differed from our DFT code by a mean 0.7% in both 173 reaction energies (0.01 eV) and 100 removal energies (0.03 eV). Lower structures can still have been missed. A rebuilt layer's shift of levels depends on the structure that its search ended in, which all the methods share. In 76 such layers a second search moved it by a mean 22% (0.24 eV) in r²SCAN+rVV10, and by up to 2 eV, with a change of sign. It moved 78 plain overlayers' shifts by a mean 4%, and seven of those by 0.05 to 0.5 eV.", "lowest_structure_in_r²SCAN+rVV10": "Back bonds broken in the cell: 4 (2 of them to the starting surface's bridging OH, NHₓ or F). Added atoms that lie beneath a neighbour, other than H on N, O or a halogen: 0. Atoms other than H, N, O, S and halogens that lie over 1.2 Å from the starting places that they best match: 1 Si (up to 4.4 Å; 1 lifted by over 1.5 Å, and at most 2.8). Still whole: 0 of the 4 HCl. New bonds to the starting surface's terminal groups aren't counted, though those can take part. Formed, and still on the surface: 1 NH₄⁺.", "reaction_energies_eV (negative is downhill)": [{"reaction": "HCl(g) → HCl(surface, split or whole)", "methods_on_its_sign": "they agree, but in r²SCAN+rVV10 the starting surface's own lower form could account for its being downhill", "mean_from_2_to_4_in_the_cell": {"r²SCAN+rVV10": -0.63, "RPBE": -0.18, "rev-vdW-DF2": -0.57, "HSE06": -0.44}}], "taking_off_an_atom": {"about": "The energy to take one atom of the surface into the gas, alone or with ligands from within 5 Å. PET-MAD-S ranked up to 12 unlike atoms that have enough within that reach, mostly with only their own and the nearest others, and DFT relaxed what the easiest of those left behind. That had no further search, so each value is an upper bound on its reaction's energy in this cell. A lone atom was taken from a modified site. Bonds and moves are net changes, since a like atom can drop into the hole. Only these products were tried.", "from_this_surface": [{"leaves_as": "SiCl₄(g)", "its_unpaired_electrons_in_r²SCAN+rVV10": 0, "energy_eV": {"RPBE": 3.22, "rev-vdW-DF2": 4.62, "HSE06": 4.43}, "methods_on_the_sign": "they agree", "bonds_cut": {"Si–O": 2, "Si–Cl": 1}, "net_bonds_gained_by_the_rest": {"Si–O": 1}, "its_ligands": "It had 2 of its 4 ligands, and took 2 from other atoms.", "atoms_tried": 1, "largest_move_of_the_rest_Å": 3.78}, {"leaves_as": "NH₃(g)", "its_unpaired_electrons_in_r²SCAN+rVV10": 0, "energy_eV": {"RPBE": 0.88, "rev-vdW-DF2": 1.2, "HSE06": 1.09}, "methods_on_the_sign": "they agree", "bonds_cut": {"N–H": 1}, "net_bonds_gained_by_the_rest": {"N–H": 1}, "its_ligands": "It had 3 of its 3 ligands already.", "atoms_tried": 11, "largest_move_of_the_rest_Å": 1.92}]}, "the_modified_layer": {"about": "All in r²SCAN+rVV10, as means over each group. For the surface's own atoms, two numbers are the values before and after the modification. Bonds are judged by distance. A back bond joins two of the starting surface's atoms, other than H and terminal groups, and counts as broken once it's 25% longer or another atom has gone into it. ICOHP (more negative for a stronger covalent bond, and not a bond energy) and the bond order ICOBI come from our DFT code's own, still provisional projection, and compare only between bonds of the same elements. Bader's charges are left out where their basins are in doubt. Löwdin's depend on the projection, and show only trends. The starting surface already has atoms like the added ones, so which count as added, here and in the structure, goes only by matching their places, and differs from the net change. That also counts any contact that has only slipped across our limit for a bond, with hardly a move.", "added_atoms": [{"atoms": "3 Cl, bonded to 1 Si", "height_over_those_Å": 1.28, "Bader_charge_e": -0.79, "Löwdin_charge_e": -0.24, "Cl–Si": {"length_Å": 2.047, "ICOHP_eV": -7.65, "ICOBI": 0.85}}, {"atoms": "1 Cl, held by hydrogen bonds alone", "Bader_charge_e": -0.76, "Löwdin_charge_e": -0.6}, {"atoms": "4 H, bonded to 1 N", "height_over_those_Å": 0.3, "Bader_charge_e": 0.47, "Löwdin_charge_e": 0.35, "H–N": {"length_Å": 1.03, "range_Å": [1.01, 1.06], "ICOHP_eV": -8.62, "ICOBI": 0.8}}], "net_change_in_the_count_of_H_atoms, by_their_bonds_to_atoms_other_than_H": {"H on N": 5, "H on O": -1}, "lowest_and_highest_added_atom_over_the_starting_top_Å": [-2.03, 2.89], "mean_distance_to_the_nearest_like_added_atom_Å": {"Cl": 3.44, "H": 2.28}, "the_surface's_atoms": [{"atoms": "1 N, bonded to 1 H of the added atoms", "rise_Å": -0.12, "Bader_charge_e": [-2.42, -2.03], "change_of_Löwdin_charge_e": 0.08, "back_bonds_an_atom": {"before": 3.0, "kept": 2.0, "broken": 1.0}, "kept_back_bonds": {"to": "Si", "length_Å": [1.729, 1.691], "ICOHP_eV": [-8.25, -8.7], "ICOBI": [0.792, 0.82]}}, {"atoms": "1 lifted N, bonded to 3 H of the added atoms", "rise_Å": 3.25, "Bader_charge_e": [-2.01, -1.13], "change_of_Löwdin_charge_e": 0.42, "back_bonds_an_atom": {"before": 2.0, "kept": 0.0, "broken": 2.0}}, {"atoms": "1 Si, bonded to 1 Cl of the added atoms", "rise_Å": -0.04, "Bader_charge_e": [3.22, 3.18], "change_of_Löwdin_charge_e": -0.09, "back_bonds_an_atom": {"before": 4.0, "kept": 3.0, "broken": 1.0}, "kept_back_bonds": {"to": "N", "length_Å": [1.735, 1.72], "ICOHP_eV": [-8.11, -8.18], "ICOBI": [0.784, 0.808]}}, {"atoms": "1 lifted Si, bonded to 2 Cl of the added atoms", "rise_Å": 2.76, "Bader_charge_e": [3.25, 3.21], "change_of_Löwdin_charge_e": -0.09, "back_bonds_an_atom": {"before": 3.0, "kept": 0.0, "broken": 3.0}}], "broken_back_bonds_in_the_cell": 4, "held_by_hydrogen_bonds_alone": {"NH₄⁺": 1, "Cl⁻": 1}}, "levels_eV": {"about": "The edges are the highest filled and lowest empty levels on the mesh, from the vacuum over the top face. The whole slab's are often states of its untreated back, so the upper half's take only levels with a third or more of their weight above about the starting slab's middle, and can jump by 1 eV or more as a level crosses that share. They are a thin slab's, which may be surface states, and aren't the bulk's ionisation energy or electron affinity.", "edges": {"r²SCAN+rVV10": {"before": {"whole_slab": [-6.61, -1.92], "upper_half": [-6.83, -1.44]}, "after": {"whole_slab": [-5.7, -1.03], "upper_half": [-5.82, -1.0]}}, "HSE06": {"before": {"whole_slab": [-7.24, -2.17], "upper_half": [-7.47, -1.27]}, "after": {"whole_slab": [-6.33, -1.27], "upper_half": [-6.46, -1.1]}}}, "rise_of_the_vacuum_level_over_the_held_atoms'_potential": {"RPBE": -0.85, "HSE06": -0.9}}, "other_structures": {"others_that_r²SCAN+rVV10_relaxed_to_within_0.01_to_0.2_eV_a_cell": 1, "some_with_other_sites_or_bonds (which needn't be the next lowest)": [{"r²SCAN+rVV10_energy_above_this_one_eV_a_cell": 0.96, "added_atoms": "3 H bonded to 1 N; 2 Cl bonded to 1 Si; 2 Cl held by hydrogen bonds alone; 1 H bonded to 1 O. Broken bonds of the surface's own: 2."}, {"r²SCAN+rVV10_energy_above_this_one_eV_a_cell": 1.03, "added_atoms": "3 Cl held by hydrogen bonds alone; 3 H bonded to 1 N; 1 Cl bonded to 1 H; 1 H bonded to 1 Cl. Broken bonds of the surface's own: 0."}]}, "structure": {"about": "Relaxed in r²SCAN+rVV10, in Cartesian Å, and without its 60 deepest atoms.", "cell": [[13.158, 0.0, 0.0], [-6.579, 11.395, 0.0], [0.0, 0.0, 28.0]], "added": ["H 2.38 4.59 13.21", "Cl 11.72 2.39 12.82", "Cl 3.83 10.71 12.81", "H 2.33 3.32 12.08", "H 3.18 4.72 11.72", "Cl 2.47 1.41 11.46", "Cl -0.15 2.33 9.28", "H 2.02 1.85 8.29"], "others": ["N 2.34 4.37 12.22", "H 1.50 4.77 11.78", "Si 11.58 0.66 11.77", "O 6.43 11.33 11.61", "H 0.69 0.46 11.55", "H 2.32 9.55 11.06", "H 6.61 9.73 10.80", "O 0.26 5.30 10.42", "O 10.81 0.97 10.40", "O 4.55 4.81 10.39", "O -2.20 8.63 10.36", "O 6.77 8.89 10.34", "O 2.07 8.97 10.33", "O 8.61 5.19 10.33", "O 6.73 1.32 10.32", "H -0.52 5.86 10.32", "H -1.29 8.95 10.26", "H 5.44 5.19 10.24", "H 8.41 4.24 10.24", "H 5.96 1.91 10.23", "H -3.91 10.59 9.80", "H 2.48 6.99 9.78", "H 1.98 3.11 9.77", "H 4.51 9.48 9.74", "H 9.50 2.68 9.65", "H -2.46 5.60 9.64", "H -0.48 10.69 9.64", "H 6.10 6.97 9.63", "H 4.02 1.83 9.62", "N 2.28 3.97 9.33", "N -4.37 7.60 9.13", "N 8.73 0.00 9.11", "Si 3.96 4.05 9.04", "Si 1.16 5.22 9.04", "Si -2.68 7.82 9.03", "Si 7.74 8.97 9.03", "Si 8.12 6.03 9.01", "Si 7.70 1.37 9.01", "Si 1.54 9.80 9.01", "Si 10.43 0.20 9.00", "N -0.16 9.98 8.98", "N -2.00 6.23 8.98", "N 6.41 6.25 8.97", "N 8.74 2.74 8.97", "N -4.44 10.36 8.97", "N 4.53 2.43 8.96", "N 4.59 10.08 8.93", "N 2.13 6.60 8.91", "N -2.17 11.37 7.67", "N 10.95 3.80 7.64", "N 4.40 7.62 7.64", "N 0.22 5.17 7.57", "Si -1.15 9.98 7.57", "Si -1.50 5.38 7.57", "N 4.43 4.81 7.56", "Si 9.22 3.61 7.56", "Si 5.42 6.23 7.56", "N 10.94 1.01 7.56", "Si 5.05 1.57 7.56", "Si -3.89 11.16 7.56", "N -2.15 8.58 7.56", "Si 5.11 9.20 7.56", "N 8.51 5.17 7.55", "N 6.82 8.99 7.55", "N 6.78 1.44 7.55", "Si 2.68 7.43 7.54", "N 1.97 9.00 7.54", "Si -1.22 2.41 7.52", "N 2.04 1.33 7.43", "N 2.20 3.81 6.14", "N -4.38 7.58 6.11", "N -0.22 2.40 6.11", "Si 1.16 5.19 6.11", "Si 3.92 4.00 6.11", "N 8.76 0.01 6.11", "N -1.95 6.21 6.10", "N -0.22 9.98 6.10", "N 2.18 6.59 6.10", "Si -2.66 7.79 6.10", "N 8.76 2.79 6.10", "N 4.63 10.02 6.10", "Si 7.73 1.40 6.10", "Si 1.52 2.21 6.10", "N 6.36 6.20 6.10", "Si 8.08 6.01 6.10", "Si 7.75 8.97 6.10", "N 4.63 2.42 6.10", "Si 1.50 9.81 6.09", "Si 10.48 0.20 6.09", "N -4.37 10.36 6.09"]}, "run_times": ["r²SCAN+rVV10 relaxation of the starting surface in our DFT code, with other functionals' single points (150 atoms): 835 s on 16 vCPUs (AMD EPYC).", "r²SCAN+rVV10 relaxations of a gas in our DFT code, with other functionals' single points, 3 runs (2 to 5 atoms): 56 to 291 s each on 8 vCPUs (AMD EPYC).", "relaxations with the treatment undone, on the learned potential PET-MAD-S (1.6): 61 s on 16 vCPUs (AMD EPYC 9755).", "HSE06 single points in our DFT code, from r²SCAN+rVV10's states, 2 runs (150 to 158 atoms): 35 to 85 s each on one H100.", "basin hopping on the learned potentials PET-MAD-XS and PET-MAD-S (1.6), 3 runs (158 atoms): 3,925 to 6,120 s each on 16 vCPUs (AMD EPYC, Intel Xeon).", "r²SCAN+rVV10 relaxations of a coverage's candidates in our DFT code, with other functionals' single points, 2 runs (158 atoms): 892 to 6,775 s each on 16 vCPUs (AMD EPYC, Intel Xeon).", "relaxations with a learned potential, and not DFT (158 atoms): 7 s on one shared H100.", "r²SCAN+rVV10 relaxations of the surfaces that products leave behind, in our DFT code, with other functionals' single points (153 atoms): 2,153 s on 16 vCPUs (AMD EPYC 9755)."]}